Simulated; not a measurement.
{"title": "The residual resistivity of MoSi2 (C11b) with a long-range order of 0.50", "composition, at.%": {"Mo": 33.3, "Si": 66.7}, "the perfect crystal": "MoSi2 (C11b), I4/mmm (139)", "series": ["The residual resistivity of MoSi2 (C11b) as it loses its order", "The residual resistivity of silicides with a long-range order of about 0.5"], "method": "The Kubo–Greenwood formula, summed by our own script on the levels and velocities of plane-wave PAW DFT in VASP 6.6.1, in PBEsol, r²SCAN and LDA, all on structures that PBEsol relaxed at 400 eV on 2×2×2 k-points. Each method has one self-consistent run on each cell, on 8 other inequivalent k-points, at 400 eV, with a Gaussian smearing of 0.1 eV and the PBE PAW datasets Si and Mo. The moments are collinear and began parallel, but were free to turn over, and no other magnetic order was tried. Each spin's resistivity is fitted alone, and the two are combined in parallel, as if no spin flipped. PBEsol comes first, since r²SCAN tends to overestimate metals' moments. Since weak moments are easily lost, each run's charge first settled without spin, and moments of 1.2 μB on each Mo then had 20 steps of plain mixing, before Pulay's. The atoms' relaxation had no spin. The perfect crystal was run without spin. A periodic cell conducts perfectly by itself, so each one's conductivity, as a mean over directions, was summed with an added scattering rate η of 0.1 to 0.5 eV (a Lorentzian's half width), and fitted to 1/(ρ + aη) + cη. The result is the cells' mean ρ, and the extrapolation is our own. The atoms are at rest, so it leaves out phonons, as well as grain boundaries, surfaces, spin–orbit coupling and localisation beyond the cell.", "structures found by": "Three supercells of different shapes each had 63 Mo and 126 Si sites. In each, 21 random atoms of each element swapped places. The long-range order is 1 less the shares of each element's sites that hold the other, so that 0 is random. Each cell was shaken and relaxed on the learned potential PET-MAD, and PBEsol then relaxed its atoms and its cell. The disorder is frozen in, and wasn't annealed. We didn't calculate whether the crystal would hold so much, or would hold it in this form, so a real film may instead have other defects, clusters or a second phase.", "our tests": "We compared about 680 of our results with about 3 defects for each 100 sites, in PBEsol, with the dilute limit by another method and program, which they needn't match exactly. In hosts with ample carriers, about 530 defects with no spin gave a median of 0.99 times that limit, with four fifths between 0.78 and 1.22 times, and all between 0.3 and 2.5. Another 70 weak scatterers, whose limit is under 5 µΩ·cm, gave 0.8 to 2.3 times, and 34 that were run with spin 0.2 to 1.9. In semimetals and other hosts with few carriers, 46 gave 0.1 to 3.3 times. That leaves out the cases that we call unresolved and ten whose guests lay in another place, and no larger amount was compared. The functionals share these errors, so their spread is no bound on them.", "lab check": "This method narrowly passed its lab check on crystals. r²SCAN (or PBEsol, for three with moments) was off by a factor of 1.32 on average, where our limit for passing is 1.35, against the measured residual resistivities of 21 crystals with 2 to 26% of vacancies or solutes. It gave 0.6 to 1.3 times the measured value, but 3.5 times for one nitride whose perfect crystal is unstable. It put in the right order all ten pairs that differ only in amount, and whose measured values differ by over 20%. None had interstitials or exchanged atoms, and none was of NiAl, TiN, Ru, Mo, Rh or Ir.", "doubts": ["Some of these results are doubtful; see the notes after them."], "results": {"PBEsol": {"the residual resistivity, in µΩ·cm": 283, "the same from each cell alone, µΩ·cm": [285, 280, 285], "the same from η of 0.2 to 0.6 eV, µΩ·cm": 276, "the same for each spin alone, along the starting moments and against them, as a mean over the cells with spin, µΩ·cm": [570, 570], "the same for the perfect crystal, which should give zero, µΩ·cm": 3.2, "states at the Fermi level, per eV and atom": 0.38, "the perfect crystal's states there": 0.081, "energy over the perfect crystal, eV per atom": 0.438, "mean and largest size of an atom's moment, μB": [0.0, 0.0], "each cell's net moment and the sum of its atoms' moments' sizes, μB": [[0.0, 0.0], [0.0, 0.0], [0.0, 0.0]]}, "r²SCAN": {"the residual resistivity, in µΩ·cm": 309, "the same from each cell alone, µΩ·cm": [308, 306, 313], "the same from η of 0.2 to 0.6 eV, µΩ·cm": 301, "the same for each spin alone, along the starting moments and against them, as a mean over the cells with spin, µΩ·cm": [620, 620], "the same for the perfect crystal, which should give zero, µΩ·cm": 3.7, "states at the Fermi level, per eV and atom": 0.34, "the perfect crystal's states there": 0.068, "energy over the perfect crystal, eV per atom": 0.456, "mean and largest size of an atom's moment, μB": [0.0, 0.0], "each cell's net moment and the sum of its atoms' moments' sizes, μB": [[0.0, 0.0], [0.0, 0.0], [0.0, 0.0]]}, "LDA": {"the residual resistivity, in µΩ·cm": 281, "the same from each cell alone, µΩ·cm": [283, 277, 282], "the same from η of 0.2 to 0.6 eV, µΩ·cm": 274, "the same for each spin alone, along the starting moments and against them, as a mean over the cells with spin, µΩ·cm": [560, 560], "the same for the perfect crystal, which should give zero, µΩ·cm": 3.1, "states at the Fermi level, per eV and atom": 0.38, "the perfect crystal's states there": 0.082, "energy over the perfect crystal, eV per atom": 0.437, "mean and largest size of an atom's moment, μB": [0.0, 0.0], "each cell's net moment and the sum of its atoms' moments' sizes, μB": [[0.0, 0.0], [0.0, 0.0], [0.0, 0.0]]}}, "the methods' range, as % of their mean": 10, "each element's rough share of the states at the Fermi level within the atoms' spheres, in PBEsol, %": {"Mo": 82, "Si": 18}, "the relaxed cells, in PBEsol": {"density, g/cm³": 5.95, "the perfect crystal's density, g/cm³": 6.35, "swelling over the perfect crystal with as many sites, % by volume (unsure by 0.5 points or more)": 6.7, "the largest principal strain of any cell against the perfect crystal, at equal volumes, % (unsure by up to 2 points)": 3.7, "rms move of the atoms from their sites, Å": 0.5, "shortest and typical distance from an atom of the first element to the nearest of the second, Å": {"Mo–Mo": [2.41, 2.88], "Mo–Si": [2.35, 2.48], "Si–Si": [2.29, 2.47]}}, "the first cell": {"vectors, Å": [[-11.548, 4.771, 4.158], [6.493, 9.394, 8.193], [1.652, 7.921, -12.434]], "atoms, Å": [["Si", 1.61, 7.59, -9.81], ["Si", 0.99, 8.04, -6.98], ["Si", -1.53, 10.84, -9.64], ["Si", -1.84, 10.79, -6.83], ["Si", -1.48, 4.81, -1.16], ["Si", -1.51, 4.69, 1.48], ["Si", 0.53, 5.81, -5.19], ["Si", 0.45, 3.86, 2.87], ["Si", 1.54, 11.36, -6.46], ["Si", -9.26, 9.2, 0.32], ["Si", 2.02, 4.69, -1.06], ["Si", 2.23, 4.81, 1.26], ["Si", -6.46, 12.44, -5.67], ["Si", -6.58, 12.51, -3.02], ["Si", -6.46, 6.06, 2.86], ["Si", -4.86, 14.0, -6.94], ["Si", -4.8, 7.48, -4.48], ["Si", -4.95, 7.73, -1.0], ["Si", -4.93, 7.89, 1.62], ["Si", -3.45, 9.32, -3.08], ["Si", -3.43, 12.37, -5.68], ["Si", -3.47, 12.23, -2.73], ["Si", -3.49, 5.86, 2.78], ["Si", -1.82, 14.05, -7.02], ["Si", -1.35, 7.56, -3.6], ["Si", -2.01, 7.8, -1.21], ["Si", -2.24, 7.68, 1.66], ["Si", 0.83, 9.96, -8.51], ["Si", -0.35, 9.19, -5.32], ["Si", -0.39, 12.78, -5.56], ["Si", -0.44, 12.17, -2.42], ["Si", 0.4, 6.21, 5.37], ["Si", 1.95, 7.68, -4.44], ["Si", 1.1, 8.07, -0.99], ["Si", 1.52, 7.02, 1.96], ["Si", -8.28, 13.74, -4.42], ["Si", 3.24, 9.53, -6.15], ["Si", 2.98, 9.67, -3.45], ["Si", 3.61, 12.56, -6.12], ["Si", 2.71, 13.26, -3.65], ["Si", 3.43, 6.58, 5.56], ["Si", -7.96, 10.69, -1.8], ["Si", -8.0, 11.12, 1.41], ["Si", -7.87, 7.84, 6.82], ["Si", -6.39, 15.83, -3.18], ["Si", -5.3, 10.97, -1.55], ["Si", -5.08, 11.62, 1.65], ["Si", -5.3, 7.93, 6.71], ["Si", -3.63, 15.74, -2.94], ["Si", -3.93, 9.84, 0.23], ["Si", -4.38, 10.1, 5.01], ["Si", -2.09, 11.16, 1.16], ["Si", -2.33, 8.03, 4.16], ["Si", -1.66, 8.42, 6.39], ["Si", 0.05, 15.56, -2.82], ["Si", -0.65, 9.02, 0.52], ["Si", 0.05, 8.96, 2.78], ["Si", 0.47, 9.5, 5.71], ["Si", 1.16, 11.41, -4.15], ["Si", 0.48, 10.75, -0.71], ["Si", 1.97, 10.86, 1.47], ["Si", 2.02, 8.06, 6.91], ["Si", 3.58, 15.87, -3.1], ["Si", 3.46, 9.75, 3.29], ["Si", 3.99, 11.48, -2.36], ["Si", 5.24, 11.37, 1.84], ["Si", 6.72, 15.74, -5.42], ["Si", 6.5, 15.28, -2.86], ["Si", -7.13, 13.22, 2.35], ["Si", 4.14, 9.11, 0.86], ["Si", -5.08, 14.08, -1.61], ["Si", -6.53, 10.15, 8.22], ["Si", -4.9, 17.3, -1.5], ["Si", -5.31, 16.93, 1.11], ["Si", -5.11, 11.97, 6.63], ["Si", -3.25, 19.05, -2.71], ["Si", -3.86, 14.07, 3.88], ["Si", -2.18, 13.85, -4.11], ["Si", -1.95, 14.07, -1.59], ["Si", -2.44, 14.09, 1.58], ["Si", -1.8, 16.42, -4.34], ["Si", -1.67, 17.19, -1.51], ["Si", -1.55, 16.99, 0.97], ["Si", -1.41, 10.68, 4.03], ["Si", -2.44, 10.56, 7.27], ["Si", -0.26, 18.81, -2.79], ["Si", -0.43, 12.52, 2.52], ["Si", -0.4, 12.43, 5.53], ["Si", 1.12, 14.58, -4.79], ["Si", 1.45, 13.74, -1.39], ["Si", 1.36, 13.77, 1.16], ["Si", 1.46, 17.37, -1.69], ["Si", 1.65, 17.38, 1.22], ["Si", 1.46, 10.93, 9.41], ["Si", 3.51, 12.19, 0.13], ["Si", 3.23, 12.68, 5.24], ["Si", 4.45, 14.48, 0.82], ["Si", 3.76, 9.7, 8.33], ["Si", -1.33, 8.01, -9.72], ["Si", -1.78, 7.52, -7.33], ["Si", -1.15, 1.75, -1.23], ["Si", 0.41, 9.56, -10.88], ["Si", 6.47, 13.0, -0.42], ["Si", 6.78, 12.76, 3.13], ["Si", 0.28, 3.42, -2.39], ["Si", -4.56, 14.55, 7.09], ["Si", -4.78, 14.34, 9.83], ["Si", -1.7, 20.45, -1.32], ["Si", -8.16, 10.96, -6.93], ["Si", -8.26, 4.76, 1.5], ["Si", 0.13, 15.53, 2.39], ["Si", -6.4, 6.37, -2.68], ["Si", -5.13, 10.98, -9.63], ["Si", -4.8, 10.7, -6.91], ["Si", 1.23, 13.65, 4.0], ["Si", 2.83, 15.81, -0.46], ["Si", -2.89, 6.14, -5.14], ["Si", -3.29, 5.95, -2.54], ["Si", -3.2, 18.84, 2.53], ["Si", -9.91, 9.49, -2.88], ["Si", -9.69, 6.36, 2.99], ["Si", -8.03, 14.25, -6.86], ["Si", -1.58, 17.01, 4.11], ["Si", -8.04, 7.65, -1.43], ["Si", -7.77, 7.86, 1.76], ["Si", -6.6, 9.4, -5.46], ["Mo", -9.71, 12.68, -8.14], ["Mo", -2.91, 3.02, 0.2], ["Mo", -1.31, 4.88, -3.71], ["Mo", 6.55, 15.53, -0.34], ["Mo", 0.93, 6.21, -2.63], ["Mo", 0.3, 3.23, 0.27], ["Mo", -6.58, 12.55, -8.22], ["Mo", -6.55, 6.19, 0.31], ["Mo", -3.27, 9.29, -8.63], ["Mo", -2.87, 8.71, -5.49], ["Mo", -3.33, 12.4, -8.25], ["Mo", -3.44, 6.06, 0.13], ["Mo", 0.5, 9.36, -3.0], ["Mo", -0.18, 12.25, -8.09], ["Mo", -0.3, 6.5, 0.23], ["Mo", -0.62, 6.44, 3.2], ["Mo", 2.45, 5.13, 3.72], ["Mo", 3.11, 6.85, -0.27], ["Mo", 3.95, 7.3, 2.43], ["Mo", -8.25, 11.01, -4.31], ["Mo", -8.02, 7.72, 4.23], ["Mo", -6.71, 9.38, -0.03], ["Mo", -6.24, 9.81, 2.97], ["Mo", -6.71, 9.81, 5.74], ["Mo", -4.97, 10.98, -4.33], ["Mo", -4.97, 7.68, 4.2], ["Mo", -3.39, 9.82, 2.74], ["Mo", -1.78, 11.12, -4.19], ["Mo", -1.93, 10.33, -1.24], ["Mo", 1.92, 8.02, 4.29], ["Mo", 2.68, 9.95, -0.86], ["Mo", 3.23, 10.13, 5.86], ["Mo", -6.65, 15.66, -0.62], ["Mo", 5.08, 8.16, 4.53], ["Mo", -6.97, 12.66, -0.44], ["Mo", -4.87, 14.0, -4.29], ["Mo", -5.0, 14.16, 1.44], ["Mo", -5.59, 12.21, 4.14], ["Mo", -3.67, 12.55, -0.27], ["Mo", -2.89, 12.16, 5.43], ["Mo", -0.63, 12.81, 0.01], ["Mo", 1.62, 17.18, -4.19], ["Mo", 1.13, 10.95, 3.81], ["Mo", 1.51, 11.43, 6.93], ["Mo", 3.29, 13.07, 2.55], ["Mo", 5.06, 13.98, -4.43], ["Mo", 4.1, 13.9, -1.61], ["Mo", 5.26, 11.21, 4.37], ["Mo", -6.01, 15.43, 3.63], ["Mo", -3.4, 15.65, -0.41], ["Mo", -3.35, 16.4, 2.46], ["Mo", -3.69, 16.32, 5.4], ["Mo", -3.44, 12.69, 8.43], ["Mo", -1.39, 14.41, 3.99], ["Mo", -1.71, 14.39, 6.79], ["Mo", 0.28, 15.69, -0.19], ["Mo", -0.54, 12.46, 8.23], ["Mo", 1.35, 14.0, 6.62], ["Mo", -5.05, 4.1, 1.32], ["Mo", -3.25, 18.77, -0.06], ["Mo", -9.68, 6.6, 0.41], ["Mo", -0.03, 18.76, -0.07], ["Mo", -6.14, 8.84, -2.92]]}, "notes_on_the_results": {"doubts": ["Above about 300 µΩ·cm, localisation and the functionals' too small gaps matter, so the true value may be far higher.", "The perfect crystal has few or slow carriers, which so few k-points sample poorly, so with few or weak defects the value may be off severalfold.", "In the relaxation up to 32% of a cell's atoms on sites moved by over 0.6 Å, so the lattice has partly rebuilt itself, and the name says only how it began.", "A cell changed its shape by 4%, which a film's surroundings might not allow."]}, "run_times": ["relaxations with the learned potential PET-MAD, and not DFT, 4 runs (189 atoms): 90 to 1,951 s each on 4 vCPUs (AMD EPYC, Intel Xeon).", "PBEsol relaxation, in VASP, 10 runs (189 atoms): 218 to 5,469 s each on 32 vCPUs (AMD EPYC, Intel Xeon).", "r²SCAN single point with optical matrix elements, in VASP, 6 runs (189 atoms): 730 to 7,134 s each on 32 vCPUs (AMD EPYC, Intel Xeon).", "PBEsol single point with optical matrix elements, in VASP, 6 runs (189 atoms): 649 to 4,042 s each on 32 vCPUs (AMD EPYC, Intel Xeon).", "LDA single point with optical matrix elements, in VASP, 6 runs (189 atoms): 639 to 4,429 s each on 32 vCPUs (AMD EPYC)."]}